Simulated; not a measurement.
{"formula": "La2YNpO8", "space_group": "P2/m", "property": "relaxed structure and formation energy", "method": {"name": "r²SCAN", "program": "dft", "known_error": "On compounds of Pa to Cm in our tests, with or without rVV10, it missed over 50 measured formation enthalpies by 0.07 to 0.08 eV per atom and 147 volumes by 2.2% on average."}, "notes": ["A learned potential took the relaxation's first steps, and DFT finished it. No distortion of lower symmetry was looked for, except any that an order of spins or orbitals brings, so the crystal may be unstable against one.", "The values with spin–orbit coupling rest on a further run, with no atom moved. All the others leave it out. With Pa to Cm we haven't tested the coupling's effect on the formation energy against measurement, and it can differ much between functionals and between programs.", "The hull is built from a list of measured and predicted phases of these elements, in the same method. Most of those were relaxed by a learned potential and then loosely by DFT, which in a few left the potential's cell as it was.", "In our tests the cohesive energies of 22 transition metals missed by 0.4 eV per atom on average, and a compound carries its elements' errors in proportion.", "In our tests the cohesive energies of Th to Cm missed by up to 1 eV per atom.", "A label such as O1 counts that element's sites, in the structure's order.", "Our list of phases has no other structure of this formula, so none was compared.", "Neptunium has no stable isotope, so this crystal is radioactive.", "Where empty 5f levels set the gap, that in r²SCAN can be far narrower than a hybrid functional's, and we haven't tested it against measurement."], "values": {"formation_energy_eV_per_atom": -3.396, "energy_above_hull_meV_per_atom": 76, "cohesive_energy_eV_per_atom": 6.65, "band_gap_eV": 0.76, "gap_is_direct": false, "least_direct_gap_eV": 0.98, "density_g_per_cm3": 7.25, "volume_Å3_per_atom": 13.97, "magnetic_order": "none", "formation_energy_with_spin_orbit_eV_per_atom": -3.424, "band_gap_with_spin_orbit_eV": 0.67, "least_direct_gap_with_spin_orbit_eV": 0.89, "dimensions_of_bonding": 3, "is_polar": false, "nearest_neighbours_Å": {"Np–O": 2.02, "Y–O": 2.27, "La–O": 2.34}, "neighbours": {"La": "8 O at 2.34 to 2.54 Å [LaO₈ cube]", "Y": "8 O (2 at 2.27, 4 at 2.48 and 2 at 2.54 Å) [YO₈ cube]", "Np": "8 O (2 at 2.02, 4 at 2.09 and 2 at 2.61 Å) [distorted NpO₈ cube]", "O1": "2 Y at 2.27 and 2.54 Å and 2 La at 2.34 Å", "O2": "2 Np at 2.02 and 2.61 Å and 2 La at 2.53 Å", "O3": "1 Np at 2.09 Å, 1 Y at 2.48 Å and 2 La at 2.52 and 2.54 Å"}, "shortest_distances_of_other_pairs_Å": {"La–La": 3.7, "La–Y": 3.78, "Y–Np": 3.79, "La–Np": 3.83, "Y–Y": 3.96, "Np–Np": 3.96}, "lowest_mixture_of_other_formulas": [{"formula": "La2NpO6", "space_group": "Cc", "share_of_atoms": 0.562, "formation_energy_eV_per_atom": -3.532, "structure_is_by_analogy": true}, {"formula": "Y6NpO12", "space_group": "R-3", "share_of_atoms": 0.264, "formation_energy_eV_per_atom": -3.783, "structure_is_by_analogy": true}, {"formula": "La6NpO12", "space_group": "R-3", "share_of_atoms": 0.132, "formation_energy_eV_per_atom": -3.68, "structure_is_by_analogy": true}, {"formula": "O2", "space_group": "C2/m", "share_of_atoms": 0.042, "formation_energy_eV_per_atom": -0.028, "structure_is_from": "the Materials Project"}], "energy_above_that_mixture_meV_per_atom": 76}, "structure": {"cell": {"a": 3.958, "b": 7.582, "c": 5.607, "beta": 94.74}, "sites": [["La", "2i", 0, 0.2438, 0], ["Y", "1g", 0.5, 0, 0.5], ["Np", "1h", 0.5, 0.5, 0.5], ["O", "2m", 0.0131, 0, 0.2558], ["O", "2n", 0.0626, 0.5, 0.2887], ["O", "4o", 0.463, 0.2811, 0.7227]], "relaxed_in": "r²SCAN", "before_relaxation": {"source": "a calculated one from the Alexandria database", "space_group": "P2/m", "cell": {"a": 4.008, "b": 7.602, "c": 5.627, "beta": 94.99}, "sites": [["La", "2i", 0, 0.2439, 0], ["Y", "1g", 0.5, 0, 0.5], ["Np", "1h", 0.5, 0.5, 0.5], ["O", "2m", 0.016, 0, 0.2543], ["O", "2n", 0.0629, 0.5, 0.2878], ["O", "4o", 0.4617, 0.2808, 0.7246]]}}, "notes_on_the_results": {"notes": ["Through its 8 O, La shares edges with 4 La, 4 Y and 4 Np. Through its 8 O, Y shares edges with 8 La, 2 Y and 2 Np. Through its 8 O, Np shares edges with 8 La, 2 Y and 2 Np.", "The formation energy is relative to double hcp La, hcp Y (ferromagnetic in r²SCAN, unlike the real metal; the moments lower that metal by about 40 meV per Y atom), α-Np and O₂ molecules.", "No moments survive from a start with parallel spins.", "The band gap is indirect, from the zone-boundary point k = (0, 0.5, 0) to the zone-boundary point k = (0.5, 0.5, 0). The least direct gap lies at the zone-boundary point k = (0.5, 0, 0). Here k is in the reciprocal axes of the conventional cell."]}, "run_times": {"relaxation_and_ground_state": ["The learned potential PET-OMat, first guess at the structure, which DFT may not use (12 atoms): 9 s on 4 vCPUs (AMD EPYC).", "r²SCAN single point, 4 runs (12 atoms): from 23 s (84 k-points) to 55 s (240 k-points) on 4 vCPUs (Intel Xeon), summing to 3.0 min.", "r²SCAN single point (12 atoms, 60 k-points, spin-polarised): 69 s on 16 vCPUs (Intel Xeon).", "r²SCAN relaxation (12 atoms, 120 k-points, 9 steps): 47 s on 16 vCPUs (Intel Xeon).", "r²SCAN single point with band energies (12 atoms, 128 k-points, bands at 228 k-points): 33 s on 16 vCPUs (Intel Xeon).", "r²SCAN single point with band energies (12 atoms, 128 k-points, bands at 45 k-points): 40 s on 4 vCPUs (Intel Xeon).", "r²SCAN+SOC single point with band energies (12 atoms, 84 k-points, bands at 13 k-points): 36 s on 16 vCPUs (Intel Xeon).", "Together these used 65 vCPU-minutes."]}}